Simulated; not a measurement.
{"formula": "CaReO3", "space_group": "Imm2", "property": "Bader charges", "method": {"name": "r²SCAN, with Bader's analysis of the density", "program": "our DFT code", "known_error": "In our tests on over 100 crystals, our DFT code's and VASP's mean charges of an element differed by 0.01 e in the median, and by about 0.3 e at most, in perchlorates, where our DFT code's match a calculation with all the electrons."}, "notes": ["A Bader charge is not an oxidation state: in a salt it's usually smaller, and in an alloy it also counts how the atoms share the space.", "Our own script averages the atoms' charges, and gives any maximum of the density on a bond between two like atoms of a non-metal or metalloid to those atoms.", "The values leave out spin–orbit coupling.", "The remaining notes are on the crystal's structure and ground state.", "The gap in r²SCAN is typically 20 to 30% too narrow, by our tests."], "structure": {"cell": {"a": 6.115, "b": 10.146, "c": 5.072}, "sites": [["Ca", "4d", 0, 0.1787, 0], ["Re", "4c", 0.313, 0, 0.4866], ["O", "4c", 0.229, 0, 0.1455], ["O", "8e", 0.2496, 0.344, 0.1444]], "relaxed_in": "r²SCAN", "starting_structure": "a calculated one from the Alexandria database"}, "values": {"mean_charges_e": {"Ca": 1.64, "Re": 1.81, "O": -1.15}, "mean_basin_volumes_Å3": {"Ca": 12.5, "Re": 16.0, "O": 16.7}}, "ground_state": {"method": "r²SCAN", "program": "our DFT code", "energy_above_hull_meV_per_atom": 84, "magnetic_order": "none"}, "notes_on_the_results": {"notes": ["The remaining notes are on the crystal's structure and ground state.", "The crystal lies 84 meV per atom above another structure of this formula, one from our own calculations in space group Cmcm."]}, "run_times": {"this_property": ["Our DFT code, r²SCAN single point with Bader charges (10 atoms, 240 k-points): 29 s on 4 vCPUs (Intel Xeon)."]}}